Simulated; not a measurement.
{"formula": "CeZr7O16", "space_group": "P1", "property": "orbital make-up of the electronic states", "method": {"name": "r²SCAN, with Löwdin's projections of the states", "program": "our DFT code", "known_error": "In our tests on 61 crystals, our DFT code and VASP agreed within 0.05 eV on a centre and 1 point on a share nine times in ten, but another choice of orbitals often changes a share by 10 to 60% of itself, and typically moves a centre by 0.1 eV, or by 0.3 for an early metal's d and 0.7 for a metal's p."}, "notes": ["Our DFT code projects the states on free atoms' orbitals, made orthogonal by Löwdin's method, and our own script averages over energy, so counts and shares are approximate.", "A shell's centre is the mean energy of the middle 80% of its filled states, over all its element's atoms, and its marks are the means around their 10% and 90% points. Its count includes its share of the bonds, so a formally empty shell has one too.", "What a shell has below the lowest energy that is counted, as in the 2s bands of N, O and F, is left out, so its count can be short.", "Energies are from the valence-band top, and states are counted down to −12 eV. A shell may have gaps between its marks, so its centre is a mean and needn't be a level. Weight in a distant band can pull a mark far out, and the centre too.", "The shares of the highest filled and the lowest empty state are means over any states that are degenerate with them. Those within 0.3 eV can differ, since a flatter band nearby can outweigh that state.", "The rest of the states lies in shells that aren't named, such as most elements' outer s, or in no orbital, as between the atoms. Most metals' empty p shells aren't projected on, so their neighbours' counts and shares take in part of that weight.", "The d shell of Ce is wide enough to take in part of the neighbours' states, so its weight in the filled states can be too high.", "These states are calculated without spin–orbit coupling, which would split Ce 4f.", "The remaining notes are on the crystal's structure and ground state.", "The gap in r²SCAN is typically 20 to 30% too narrow, by our tests."], "structure": {"cell": {"a": 6.885, "b": 7.389, "c": 7.419, "alpha": 90.37, "beta": 116.57, "gamma": 116.52}, "sites": [["Ce", "1a", -0.0019, -0.002, -0.0008], ["Zr", "1a", 0.4169, 0.8922, 0.9698], ["Zr", "1a", 0.4197, 0.4042, 0.4788], ["Zr", "1a", 0.4917, 0.9634, 0.5348], ["Zr", "1a", 0.4988, 0.4643, 0.0404], ["Zr", "1a", 0.9126, 0.9413, 0.4329], ["Zr", "1a", 0.9139, 0.4332, 0.9297], ["Zr", "1a", 0.9942, 0.5048, 0.4961], ["O", "1a", 0.057, 0.2587, 0.4615], ["O", "1a", 0.0682, 0.7476, 0.9614], ["O", "1a", 0.176, 0.8383, 0.6166], ["O", "1a", 0.1923, 0.355, 0.1235], ["O", "1a", 0.2309, 0.5548, 0.8435], ["O", "1a", 0.2342, 0.0664, 0.3636], ["O", "1a", 0.3558, 0.6489, 0.5072], ["O", "1a", 0.3621, 0.1479, 0.9956], ["O", "1a", 0.553, 0.9389, 0.2877], ["O", "1a", 0.5675, 0.4458, 0.7942], ["O", "1a", 0.6716, 0.0864, 0.8689], ["O", "1a", 0.6822, 0.5834, 0.3768], ["O", "1a", 0.7167, 0.812, 0.1022], ["O", "1a", 0.7303, 0.3191, 0.5961], ["O", "1a", 0.8451, 0.9727, 0.6664], ["O", "1a", 0.8582, 0.4761, 0.1791]], "relaxed_in": "r²SCAN", "starting_structure": "a calculated one from the Alexandria database"}, "values": {"filled_shells": {"Ce 5d": {"electrons_per_atom": 1.4, "centre_eV": -3.2, "lower_mark_eV": -4.4, "upper_mark_eV": -1.3}, "Ce 4f": {"electrons_per_atom": 0.9, "centre_eV": -1.52, "lower_mark_eV": -3.2, "upper_mark_eV": -0.4}, "Zr 4d": {"electrons_per_atom": 1.7, "centre_eV": -3.12, "lower_mark_eV": -4.3, "upper_mark_eV": -1.3}, "O 2p": {"electrons_per_atom": 4.9, "centre_eV": -2.15, "lower_mark_eV": -4.1, "upper_mark_eV": -0.6}}, "shares_within_0.3_eV_of_the_valence_band_top_percent": {"O 2p": 94, "Zr 4d": 2, "Ce 4f": 1, "the rest": 2}, "shares_within_0.3_eV_of_the_conduction_band_bottom_percent": {"Ce 4f": 95, "O 2p": 3, "Zr 4d": 1}, "shares_of_the_highest_filled_state_percent": {"O 2p": 97, "Zr 4d": 1, "Ce 4f": 1, "the rest": 1}, "shares_of_the_lowest_empty_state_percent": {"Ce 4f": 97, "O 2p": 2, "Zr 4d": 1, "the rest": 1}}, "ground_state": {"method": "r²SCAN", "program": "our DFT code", "energy_above_hull_meV_per_atom": 31, "magnetic_order": "none"}, "run_times": {"this_property": ["Our DFT code, r²SCAN single point with density of states (24 atoms, 80 k-points, 891-point k-mesh for the density of states): 5.9 min on 16 vCPUs (Intel Xeon)."]}}